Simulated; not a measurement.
{"material": "monolayer arsenene on Cu(110)", "family": "contacts to monolayer semiconductors", "design": {"channel": "arsenene", "contact": "Cu", "face": "(110)"}, "system": "monolayer arsenene on Cu(110)", "channel": "arsenene", "contact": "Cu", "contact_structure": "fcc", "contact_face": "(110)", "method": "One unstrained sheet on a slab of the contact, relaxed in r²SCAN+rVV10 by our DFT code, with 0.1 eV of Gaussian smearing, from a structure that the learned potential PET-MAD had chosen and relaxed. The Fermi level and the electrostatic potential are from r²SCAN+rVV10 single points in our DFT code. The work of separation is from r²SCAN+rVV10 single points on the whole and its two parts, in our DFT code. The free sheet's HSE06 band edges, from our DFT code, with corrections for spin–orbit coupling and the k-mesh from r²SCAN+rVV10 in VASP 6.6.1 (our patched build), are placed by the electrostatic potential at the sheet's innermost atoms. The values are the cells' weighted mean. The sheet can shift the work function even of this contact's underside, so that is taken from a single point on each bare slab, with the contact's atoms left in place, in r²SCAN+rVV10 in our DFT code. The change in the vacuum level is counted from that bare underside too, so it includes any change that the sheet makes by moving the contact's top atoms.", "check_against_measurements": {"summary": "Against published spectra of 18 monolayers on clean conductors (such as those of Bruix et al.), hole barriers were 0.20 eV off (root mean square, and 0.64 at worst), and the change from one channel to another 0.13 eV off, while three monolayer transistors' electron barriers (Xing et al. and Liu et al.) were 0.16 to 0.63 eV under the calculated ones. The change from one contact to another is much less sure: in those spectra it was 0.23 eV off, no better than predicting no change (0.20), and in devices, mostly of thicker flakes that were calculated as one sheet, it was 0.34 eV off against 0.42, a gain that rests on one laboratory's series, with only 5 of 14 large calculated changes measured at half their size or more. One more measured contact gave no result, as its relaxation didn't settle. A later comparison, with one spectrum each of MoSSe, WSSe, PtTe₂, phosphorene, arsenene and PbI₂ (such as that of Sakano et al.), was worse: their hole barriers were 0.38 eV off (0.73 for phosphorene), and a change of channel 0.41 eV, against 0.73 for predicting none. Beyond those, only the dichalcogenides of Mo and W, PtSe₂, InSe and GaSe were compared. The other properties, the metallic compounds and most of the other contacts weren't.", "properties": {"electron barrier": {"bar": "missed, with an error of 0.23 eV in a change of contact in spectra, against 0.20 for predicting no change, though it met the bar in devices and, over all the spectra, for a change of channel", "least_change_taken_as_resolved": "0.45 eV"}, "hole barrier": {"bar": "missed, with an error of 0.23 eV in a change of contact in spectra, against 0.20 for predicting no change, though it met the bar in devices and, over all the spectra, for a change of channel", "least_change_taken_as_resolved": "0.45 eV"}}, "failed": {"a barrier's change between two contacts, against spectra": "an error in a change of 0.23 eV, against a bar of 0.40 and 0.20 for predicting no change, though it beat that against devices"}}, "limits": "This is an ideal, clean and static contact to an undoped sheet, unlike a metal that is evaporated straight onto one. The free sheet's edges are moved rigidly, which leaves out the contact's screening of the gap and the mixing of their states. Barriers read from transistors can be far lower. Only pure Fe, Co and Ni have spin, and no charge density wave is looked for, though a contact's free top layer can relax into one. A thin slab's work function and the change in its vacuum level swing with its thickness, and the sheet can settle differently on each slab. Here the two slabs' changes are 0.30 eV apart (6.6% of the work function).", "caution": "Some of these results are doubtful; see the notes after them.", "definitions": "The electron barrier is the sheet's conduction edge less the Fermi level, and the hole barrier the Fermi level less its valence edge. The spacing is between the two facing planes of atoms. The work of separation parts the two without letting either relax.", "free_sheet": {"structure": "buckled honeycomb", "lattice_A": [3.559, 3.559], "ionisation_energy_eV": 5.683, "electron_affinity_eV": 3.578}, "values": {"electron_barrier_eV": 0.591, "hole_barrier_eV": 1.514, "work_function_of_slab_underside_eV": 4.492, "vacuum_level_change_on_adding_sheet_eV": -0.25, "rigid_work_of_separation_J_per_m2": 1.193, "spacing_between_outer_planes_A": 2.177}, "cells": [{"contact_thickness": "7 planes", "contact_strains": [-0.0004, -0.0206], "area_A2": 43.89, "weight": 0.5, "values": {"electron_barrier_eV": 0.653, "hole_barrier_eV": 1.452, "work_function_of_slab_underside_eV": 4.407, "vacuum_level_change_on_adding_sheet_eV": -0.102, "rigid_work_of_separation_J_per_m2": 1.171, "spacing_between_outer_planes_A": 2.197}, "largest_force_eV_per_A": 0.015, "structure_from_learned_potential": {"cell_A": [[3.559, 0.0, 0.0], [0.0, 12.33, 0.0], [0.0, 0.0, 25.17]], "symbols": ["As", "As", "As", "As", "As", "As", "As", "As", "Cu", "Cu", "Cu", "Cu", "Cu", "Cu", "Cu", "Cu", "Cu", "Cu", "Cu", "Cu", "Cu", "Cu", "Cu", "Cu", "Cu", "Cu", "Cu", "Cu", "Cu", "Cu", "Cu", "Cu", "Cu", "Cu", "Cu", "Cu", "Cu", "Cu", "Cu", "Cu", "Cu", "Cu", "Cu"], "positions_A": [[2.787, 7.984, 16.715], [4.548, 9.053, 18.07], [4.29, 11.076, 16.601], [6.093, 12.102, 18.004], [2.743, 14.21, 16.704], [4.499, 15.194, 18.135], [4.291, 17.266, 16.79], [6.087, 18.301, 18.17], [0.026, -0.006, 14.487], [-0.037, 2.434, 14.499], [0.031, 4.92, 14.511], [-0.024, 7.414, 14.501], [-0.001, 9.883, 14.5], [1.793, 11.097, 13.255], [1.768, 1.228, 13.261], [1.782, 3.696, 13.275], [1.78, 6.166, 13.277], [1.769, 8.637, 13.269], [3.559, 9.864, 12.004], [3.559, 12.33, 12.004], [3.559, 2.466, 12.004], [3.559, 4.932, 12.004], [3.559, 7.398, 12.004], [1.78, 8.631, 10.719], [1.78, 11.097, 10.719], [1.78, 1.233, 10.719], [1.78, 3.699, 10.719], [1.78, 6.165, 10.719], [3.559, 7.398, 9.473], [3.559, 9.864, 9.473], [3.559, 0.0, 9.473], [3.559, 2.466, 9.473], [3.559, 4.932, 9.473], [1.78, 6.165, 8.153], [1.78, 8.631, 8.153], [1.78, 11.097, 8.153], [1.78, 1.233, 8.153], [1.78, 3.699, 8.153], [0.0, 4.932, 7.0], [0.0, 7.398, 7.0], [0.0, 9.864, 7.0], [0.0, 0.0, 7.0], [0.0, 2.466, 7.0]]}, "structure_after_dft": {"cell_A": [[3.559, 0.0, 0.0], [0.0, 12.33, 0.0], [0.0, 0.0, 25.17]], "symbols": ["As", "As", "As", "As", "As", "As", "As", "As", "Cu", "Cu", "Cu", "Cu", "Cu", "Cu", "Cu", "Cu", "Cu", "Cu", "Cu", "Cu", "Cu", "Cu", "Cu", "Cu", "Cu", "Cu", "Cu", "Cu", "Cu", "Cu", "Cu", "Cu", "Cu", "Cu", "Cu", "Cu", "Cu", "Cu", "Cu", "Cu", "Cu", "Cu", "Cu"], "positions_A": [[2.726, 7.954, 16.718], [4.491, 9.05, 18.042], [4.323, 11.084, 16.579], [6.123, 12.094, 17.986], [2.707, 14.218, 16.718], [4.465, 15.174, 18.159], [4.324, 17.251, 16.825], [6.119, 18.293, 18.193], [0.032, -0.004, 14.506], [-0.034, 2.444, 14.511], [0.034, 4.927, 14.53], [-0.023, 7.415, 14.509], [0.001, 9.882, 14.507], [1.799, 11.097, 13.261], [1.77, 1.223, 13.273], [1.783, 3.697, 13.288], [1.78, 6.17, 13.288], [1.768, 8.642, 13.274], [3.559, 9.864, 12.009], [3.559, 12.33, 12.009], [3.559, 2.466, 12.009], [3.559, 4.932, 12.009], [3.559, 7.398, 12.009], [1.78, 8.631, 10.716], [1.78, 11.097, 10.716], [1.78, 1.233, 10.716], [1.78, 3.699, 10.716], [1.78, 6.165, 10.716], [3.559, 7.398, 9.474], [3.559, 9.864, 9.474], [3.559, 0.0, 9.474], [3.559, 2.466, 9.474], [3.559, 4.932, 9.474], [1.78, 6.165, 8.142], [1.78, 8.631, 8.142], [1.78, 11.097, 8.142], [1.78, 1.233, 8.142], [1.78, 3.699, 8.142], [0.0, 4.932, 6.989], [0.0, 7.398, 6.989], [0.0, 9.864, 6.989], [0.0, 0.0, 6.989], [0.0, 2.466, 6.989]]}}, {"contact_thickness": "8 planes", "contact_strains": [-0.0004, -0.0206], "area_A2": 43.89, "weight": 0.5, "values": {"electron_barrier_eV": 0.528, "hole_barrier_eV": 1.577, "work_function_of_slab_underside_eV": 4.577, "vacuum_level_change_on_adding_sheet_eV": -0.398, "rigid_work_of_separation_J_per_m2": 1.215, "spacing_between_outer_planes_A": 2.157}, "largest_force_eV_per_A": 0.04, "structure_from_learned_potential": {"cell_A": [[3.559, 0.0, 0.0], [0.0, 12.33, 0.0], [0.0, 0.0, 26.455]], "symbols": ["As", "As", "As", "As", "As", "As", "As", "As", "Cu", "Cu", "Cu", "Cu", "Cu", "Cu", "Cu", "Cu", "Cu", "Cu", "Cu", "Cu", "Cu", "Cu", "Cu", "Cu", "Cu", "Cu", "Cu", "Cu", "Cu", "Cu", "Cu", "Cu", "Cu", "Cu", "Cu", "Cu", "Cu", "Cu", "Cu", "Cu", "Cu", "Cu", "Cu", "Cu", "Cu", "Cu", "Cu", "Cu"], "positions_A": [[2.788, 7.984, 18.0], [4.549, 9.051, 19.354], [4.293, 11.076, 17.886], [6.096, 12.102, 19.289], [2.744, 14.209, 17.988], [4.5, 15.193, 19.419], [4.295, 17.266, 18.073], [6.09, 18.301, 19.455], [0.027, -0.006, 15.771], [-0.037, 2.434, 15.78], [0.031, 4.919, 15.793], [-0.023, 7.414, 15.781], [-0.001, 9.882, 15.784], [1.794, 11.097, 14.534], [1.768, 1.227, 14.54], [1.782, 3.696, 14.554], [1.78, 6.165, 14.555], [1.769, 8.637, 14.548], [3.559, 9.864, 13.281], [3.559, 12.33, 13.281], [3.559, 2.466, 13.281], [3.559, 4.932, 13.281], [3.559, 7.398, 13.281], [1.78, 8.631, 11.999], [1.78, 11.097, 11.999], [1.78, 1.233, 11.999], [1.78, 3.699, 11.999], [1.78, 6.165, 11.999], [3.559, 7.398, 10.734], [3.559, 9.864, 10.734], [3.559, 0.0, 10.734], [3.559, 2.466, 10.734], [3.559, 4.932, 10.734], [1.78, 6.165, 9.472], [1.78, 8.631, 9.472], [1.78, 11.097, 9.472], [1.78, 1.233, 9.472], [1.78, 3.699, 9.472], [0.0, 4.932, 8.159], [0.0, 7.398, 8.159], [0.0, 9.864, 8.159], [0.0, 0.0, 8.159], [0.0, 2.466, 8.159], [1.78, 3.699, 7.0], [1.78, 6.165, 7.0], [1.78, 8.631, 7.0], [1.78, 11.097, 7.0], [1.78, 1.233, 7.0]]}, "structure_after_dft": {"cell_A": [[3.559, 0.0, 0.0], [0.0, 12.33, 0.0], [0.0, 0.0, 26.455]], "symbols": ["As", "As", "As", "As", "As", "As", "As", "As", "Cu", "Cu", "Cu", "Cu", "Cu", "Cu", "Cu", "Cu", "Cu", "Cu", "Cu", "Cu", "Cu", "Cu", "Cu", "Cu", "Cu", "Cu", "Cu", "Cu", "Cu", "Cu", "Cu", "Cu", "Cu", "Cu", "Cu", "Cu", "Cu", "Cu", "Cu", "Cu", "Cu", "Cu", "Cu", "Cu", "Cu", "Cu", "Cu", "Cu"], "positions_A": [[2.727, 7.962, 17.906], [4.496, 9.049, 19.241], [4.344, 11.094, 17.782], [6.142, 12.095, 19.205], [2.687, 14.211, 17.921], [4.448, 15.177, 19.363], [4.33, 17.251, 18.024], [6.121, 18.299, 19.393], [0.036, -0.004, 15.756], [-0.036, 2.443, 15.751], [0.035, 4.926, 15.763], [-0.024, 7.413, 15.738], [-0.004, 9.88, 15.751], [1.799, 11.099, 14.53], [1.77, 1.222, 14.542], [1.784, 3.692, 14.553], [1.779, 6.167, 14.549], [1.766, 8.644, 14.54], [3.559, 9.864, 13.273], [3.559, 12.33, 13.273], [3.559, 2.466, 13.273], [3.559, 4.932, 13.273], [3.559, 7.398, 13.273], [1.78, 8.631, 12.01], [1.78, 11.097, 12.01], [1.78, 1.233, 12.01], [1.78, 3.699, 12.01], [1.78, 6.165, 12.01], [3.559, 7.398, 10.75], [3.559, 9.864, 10.75], [3.559, 0.0, 10.75], [3.559, 2.466, 10.75], [3.559, 4.932, 10.75], [1.78, 6.165, 9.5], [1.78, 8.631, 9.5], [1.78, 11.097, 9.5], [1.78, 1.233, 9.5], [1.78, 3.699, 9.5], [0.0, 4.932, 8.197], [0.0, 7.398, 8.197], [0.0, 9.864, 8.197], [0.0, 0.0, 8.197], [0.0, 2.466, 8.197], [1.78, 3.699, 7.044], [1.78, 6.165, 7.044], [1.78, 8.631, 7.044], [1.78, 11.097, 7.044], [1.78, 1.233, 7.044]]}}], "notes_on_the_results": {"notes": ["the sheet is chemically bound, by over 1 J/m², so mixed states may lie in its gap, and the barriers only say where the free sheet's edges would lie"]}, "run_times": ["starting structure from the learned potential PET-MAD, 2 runs (43 to 48 atoms): 37 to 51 s each on 16 vCPUs (AMD EPYC).", "r²SCAN+rVV10 relaxation in our DFT code, 2 runs (43 to 48 atoms): 144 to 178 s each on 16 vCPUs (AMD EPYC).", "r²SCAN+rVV10 single point in our DFT code, 2 runs (43 to 48 atoms): 164 to 241 s each on 16 vCPUs (AMD EPYC, Intel Xeon).", "r²SCAN+rVV10 single points on the whole and its two parts in our DFT code, 2 runs (43 to 48 atoms): 138 to 157 s each on 16 vCPUs (AMD EPYC).", "single point in r²SCAN+rVV10, in our DFT code, 2 runs (35 to 40 atoms): 79 to 94 s each on 8 vCPUs (AMD EPYC, Intel Xeon)."]}